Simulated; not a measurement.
{"formula": "Ba2ScO3F", "space_group": "I4mm", "property": "phonon spectrum", "method": {"name": "harmonic phonons by finite displacements in r²SCAN", "program": "The DFT code for the forces and phonopy 4.13 for the interpolation, with our own scripts for the force constants and sums", "known_error": "In our tests of r²SCAN on insulators without moments, the highest optical frequency at Γ, without any longitudinal shift, was typically 1.3% from the measured one (91 crystals) and the entropy at 298 K 1.2% (62), with nine in ten within about 6 and 4%, but one soft polar mode was 30% too low."}, "notes": ["The force constants are from frozen waves at 10 distinct wavevectors, on a superlattice that is at least 11 Å across.", "The LO–TO splitting is from Born charges and ε∞ found by perturbation theory with r²SCAN.", "The optical frequencies at Γ are without the shift of the longitudinal modes.", "The sums over the modes are given whether or not the crystal survives to each temperature, and leave out anharmonicity and thermal expansion.", "An instability between the calculated wavevectors could be missed, as could a weak one to a uniform strain.", "The Debye temperature is that of a Debye spectrum with the same mean frequency, and can lie far from the usual one, which rests on the sound waves.", "The dispersion's lines are in the reciprocal axes of the conventional cell, and run from Γ up to the wave that doubles the primitive cell. A point with * is interpolated, which is least sure for the lowest branches, and can make a real mode imaginary. At ζ = 0 the longitudinal modes have their shift for that direction.", "Wavevectors q are in the reciprocal axes of the conventional cell.", "The remaining notes are on the crystal's structure and ground state.", "The gap in r²SCAN is typically 20 to 30% too narrow, by our tests."], "structure": {"cell": {"a": 4.148, "c": 13.523}, "sites": [["Ba", "2a", 0, 0, 0], ["Ba", "2a", 0, 0, 0.275], ["Sc", "2a", 0, 0, 0.6258], ["O", "2a", 0, 0, 0.4764], ["O", "4b", 0, 0.5, 0.1447], ["F", "2a", 0, 0, 0.8036]], "relaxed_in": "r²SCAN", "starting_structure": "a calculated one from the Materials Project"}, "values": {"has_imaginary_modes": false, "highest_frequency_cm-1": 680, "optical_frequencies_at_gamma_cm-1": [84, 84, 132, 132, 158, 175, 176, 176, 223, 223, 247, 254, 306, 306, 421, 486, 486, 500], "highest_longitudinal_frequency_at_gamma_cm-1": 601, "frequencies_at_zone_boundary_cm-1": {"q = (0, 0, 1)": [45, 45, 78, 78, 106, 129, 134, 134, 161, 161, 199, 233, 233, 253, 299, 305, 305, 453, 486, 486, 589], "q = (1/2, 0, 1/2)": [78, 82, 85, 97, 106, 117, 143, 144, 188, 188, 216, 249, 263, 292, 319, 333, 364, 448, 469, 491, 630], "q = (1/2, 1/2, 0)": [83, 86, 95, 98, 102, 118, 126, 150, 171, 180, 192, 229, 265, 306, 306, 387, 388, 429, 470, 472, 680]}, "dispersion_cm-1": {"(ζ, 0, 0)": {"ζ = 0": [0, 0, 0, 84, 87, 132, 158, 168, 175, 176, 189, 223, 223, 247, 254, 306, 412, 421, 486, 500, 601], "ζ = 1/4*": [53, 59, 83, 89, 96, 128, 134, 136, 185, 190, 216, 243, 244, 264, 288, 312, 398, 427, 481, 489, 625], "ζ = 1/2": [79, 79, 85, 100, 108, 123, 135, 143, 187, 189, 222, 247, 263, 292, 319, 332, 364, 449, 469, 490, 630], "ζ = 3/4*": [64, 71, 78, 87, 118, 126, 132, 140, 171, 184, 199, 252, 257, 266, 294, 311, 381, 413, 481, 503, 617], "ζ = 1": [45, 45, 78, 78, 106, 129, 134, 134, 161, 161, 199, 233, 233, 253, 299, 305, 305, 453, 486, 486, 589]}, "(ζ, ζ, 0)": {"ζ = 0": [0, 0, 0, 84, 87, 132, 158, 168, 175, 176, 189, 223, 223, 247, 254, 306, 412, 421, 486, 500, 601], "ζ = 1/8*": [35, 42, 74, 85, 88, 136, 139, 149, 167, 191, 214, 230, 241, 255, 266, 314, 408, 421, 483, 492, 619], "ζ = 1/4": [69, 70, 85, 93, 102, 126, 134, 143, 160, 203, 231, 235, 242, 286, 306, 338, 377, 432, 477, 482, 650], "ζ = 3/8*": [83, 84, 94, 97, 98, 123, 128, 148, 166, 201, 203, 231, 250, 301, 335, 360, 372, 434, 472, 476, 672], "ζ = 1/2": [83, 86, 95, 98, 102, 118, 126, 150, 171, 180, 192, 229, 265, 306, 306, 387, 388, 429, 470, 472, 680]}, "(0, 0, ζ)": {"ζ = 0": [0, 0, 0, 84, 84, 132, 132, 158, 176, 176, 206, 223, 223, 254, 306, 306, 313, 443, 486, 486, 596], "ζ = 1/4*": [15, 15, 33, 84, 84, 132, 132, 156, 173, 173, 205, 225, 225, 254, 306, 306, 311, 444, 486, 486, 595], "ζ = 1/2": [29, 29, 64, 82, 82, 133, 133, 149, 168, 168, 202, 228, 228, 254, 306, 306, 306, 448, 486, 486, 593], "ζ = 3/4*": [40, 40, 79, 79, 91, 134, 134, 139, 163, 163, 200, 232, 232, 253, 301, 306, 306, 451, 486, 486, 590], "ζ = 1": [45, 45, 78, 78, 106, 129, 134, 134, 161, 161, 199, 233, 233, 253, 299, 305, 305, 453, 486, 486, 589]}}, "density_of_states": {"bin_width_cm-1": 40, "percent_of_modes": [0, 6, 18, 14, 8, 8, 9, 7, 5, 4, 4, 5, 5, 0, 0, 2, 2]}, "mean_frequency_cm-1": 249, "mean_frequency_by_element_cm-1": {"Ba": 105, "Sc": 303, "O": 345, "F": 194}, "debye_temperature_of_the_mean_frequency_K": 478, "widest_gap_cm-1": 78, "branch_groups": [{"branches": 18, "range_cm-1": [0, 453], "kinetic_energy_percent": {"O": 35, "Ba": 33, "F": 17, "Sc": 15}}, {"branches": 2, "range_cm-1": [469, 511], "kinetic_energy_percent": {"O": 86, "Sc": 13}}, {"branches": 1, "range_cm-1": [589, 680], "kinetic_energy_percent": {"O": 91}}], "zero_point_energy_meV_per_atom": 46.4, "vibrational_free_energy_meV_per_atom": {"50 K": 46, "100 K": 43, "200 K": 28, "298 K": 5, "600 K": -109, "1000 K": -317}, "vibrational_entropy_J_per_K_mol_atoms": {"50 K": 2.6, "100 K": 8.5, "200 K": 19.3, "298 K": 27.4, "600 K": 43.4, "1000 K": 55.9}, "isochoric_heat_capacity_J_per_K_mol_atoms": {"50 K": 5.5, "100 K": 12.0, "200 K": 18.8, "298 K": 21.6, "600 K": 24.0, "1000 K": 24.6}, "isochoric_specific_heat_at_298_K_J_per_g_K": 0.39, "mean_on_site_force_constant_N_per_m": {"Ba": 108, "Sc": 282, "O": 135, "F": 48}, "rms_displacement_along_one_axis_at_298_K_Å": {"Ba": 0.084, "Sc": 0.071, "O": 0.099, "F": 0.127}, "rms_displacement_along_one_axis_at_0_K_Å": {"Ba": 0.036, "Sc": 0.04, "O": 0.063, "F": 0.072}, "rms_displacement_by_axis_at_298_K_Å": {"Ba": {"c": 0.077, "perpendicular to c": 0.088}, "Sc": {"c": 0.082, "perpendicular to c": 0.064}, "O": {"c": 0.104, "perpendicular to c": 0.097}, "F": {"c": 0.094, "perpendicular to c": 0.14}}}, "ground_state": {"method": "r²SCAN", "program": "dft", "energy_above_hull_meV_per_atom": 0, "magnetic_order": "none"}, "notes_on_the_results": {"notes": ["The zone's boundary is listed only where a wave doubles the cell. The softest mode there has 74% of its kinetic energy on Ba, 12% on Sc and 11% on O, and moves the atoms mostly perpendicular to c."]}, "run_times": {"this_property": ["r²SCAN single point, 40 runs: from 12 s (7 atoms, 128 k-points) to 38 s (14 atoms, 64 k-points) on 4 vCPUs (AMD EPYC), summing to 17 min.", "r²SCAN single point, 44 runs (28 atoms, 32 k-points): 12 to 26 s each on 16 vCPUs (AMD EPYC), summing to 13 min.", "r²SCAN DFPT permittivity and Born charges with their ground state (7 atoms, 72 k-points, further k-points of its own for the field's response): 20 s on 4 vCPUs (AMD EPYC).", "phonopy, phonon spectrum and thermal properties from given force constants (7 atoms): 4 s on 4 vCPUs (AMD EPYC).", "phonopy, phonon density of states from given force constants (7 atoms): 4 s on 4 vCPUs (AMD EPYC).", "phonopy, phonon dispersion from given force constants (7 atoms): 3 s on 4 vCPUs (AMD EPYC).", "Together these used 4.6 vCPU-hours."]}}